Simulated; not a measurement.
{"formula": "WMoMn2P4", "space_group": "P-6m2", "property": "relaxed structure and formation energy", "method": {"name": "r²SCAN", "program": "dft", "known_error": "On magnetic metals in our tests, it missed measured formation enthalpies by 0.08 eV per atom and volumes by 2% on average. Its competing phases and elements may have used any of our builds. Put on one zero, their energies agreed within 0.13 meV per atom in nine of ten, but about one magnetic run in fifty ended in another state."}, "notes": ["A learned potential took the relaxation's first steps, and DFT finished it. No distortion of lower symmetry was looked for, except any that an order of spins or orbitals brings, so the crystal may be unstable against one.", "The values with spin–orbit coupling rest on a further run, with no atom moved and the spins started along c. All the others leave it out.", "The hull is built from a list of measured and predicted phases of these elements, in the same method. Most of those were relaxed by a learned potential and then loosely by DFT, which in a few left the potential's cell as it was.", "In our tests the cohesive energies of 22 transition metals missed by 0.4 eV per atom on average, and a compound carries its elements' errors in proportion.", "The states at the Fermi level are averaged over about 0.1 eV.", "A label such as P1 counts that element's sites, in the structure's order.", "Our list of phases has no other structure of this formula, so none was compared.", "r²SCAN can give a metal moments that are too large, or that the real one lacks, and can choose the wrong order."], "values": {"formation_energy_eV_per_atom": -0.573, "energy_above_hull_meV_per_atom": 1, "cohesive_energy_eV_per_atom": 4.77, "band_gap_eV": 0.0, "states_at_fermi_level_per_eV_per_atom": 0.43, "unenhanced_sommerfeld_coefficient_mJ_per_K2_per_mol_of_atoms": 1.02, "density_g_per_cm3": 7.64, "volume_Å3_per_atom": 13.95, "magnetic_order": "antiferromagnetic", "kind_of_order_is_decided_in_this_method": true, "net_moment_μB_per_formula_unit": 0.0, "formation_energy_with_spin_orbit_eV_per_atom": -0.564, "band_gap_with_spin_orbit_eV": 0.0, "states_at_fermi_level_with_spin_orbit_per_eV_per_atom": 0.43, "dimensions_of_bonding": 3, "is_polar": false, "nearest_neighbours_Å": {"Mn–P": 2.37, "Mo–P": 2.46, "W–P": 2.46}, "neighbours": {"W": "6 P at 2.46 Å, 2 Mn at 3.04 Å and 6 W at 3.26 Å [WP₆ trigonal prism]", "Mo": "6 P at 2.46 Å, 2 Mn at 3.03 Å and 6 Mo at 3.26 Å [MoP₆ trigonal prism]", "Mn": "6 P (3 at 2.37 and 3 at 2.38 Å), 1 Mo at 3.03 Å and 1 W at 3.04 Å [MnP₆ octahedron, angles 86 to 93°]", "P1": "3 Mn at 2.38 Å and 3 W at 2.46 Å", "P2": "3 Mn at 2.37 Å and 3 Mo at 2.46 Å"}, "shortest_distances_of_other_pairs_Å": {"Mn–Mn": 3.26}, "lowest_mixture_of_other_formulas": [{"formula": "WMnP2", "space_group": "P6_3/mmc", "share_of_atoms": 0.5, "formation_energy_eV_per_atom": -0.514, "structure_is_by_analogy": true}, {"formula": "MnP", "space_group": "Pnma", "share_of_atoms": 0.25, "formation_energy_eV_per_atom": -0.558, "structure_is_from": "the Materials Project"}, {"formula": "MoP", "space_group": "P-6m2", "share_of_atoms": 0.25, "formation_energy_eV_per_atom": -0.709, "structure_is_from": "the Materials Project"}], "energy_above_that_mixture_meV_per_atom": 1}, "structure": {"cell": {"a": 3.259, "c": 12.133}, "sites": [["W", "1a", 0, 0, 0], ["Mo", "1b", 0, 0, 0.5], ["Mn", "2g", 0, 0, 0.2507], ["P", "2h", "1/3", "2/3", 0.1304], ["P", "2i", "2/3", "1/3", 0.3697]], "relaxed_in": "r²SCAN", "before_relaxation": {"source": "a calculated one from the Open Quantum Materials Database", "space_group": "P-6m2", "cell": {"a": 3.247, "c": 11.858}, "sites": [["W", "1a", 0, 0, 0], ["Mo", "1b", 0, 0, 0.5], ["Mn", "2g", 0, 0, 0.2502], ["P", "2h", "1/3", "2/3", 0.1345], ["P", "2i", "2/3", "1/3", 0.3658]]}}, "notes_on_the_results": {"notes": ["Through its 6 P, W shares faces with 2 Mn, edges with 6 W, and corners with 12 Mn. Through its 6 P, Mo shares faces with 2 Mn, edges with 6 Mo, and corners with 12 Mn. Through its 6 P, Mn shares faces with 1 W and 1 Mo, edges with 6 Mn, and corners with 6 W and 6 Mo.", "The formation energy is relative to bcc W, bcc Mo, antiferromagnetic δ-Mn (lower in r²SCAN than its usual form) and black P (measured enthalpies usually start from red P or else from white P, which lies higher)."]}, "run_times": {"relaxation_and_ground_state": ["The learned potential PET-OMat, first guess at the structure, which DFT may not use (8 atoms): 12 s on 4 vCPUs (AMD EPYC).", "r²SCAN single point, 7 runs (8 atoms): from 7 s (98 k-points, spin-polarised) to 25 s (900 k-points, spin-polarised) on 4 vCPUs (AMD EPYC), summing to 1.8 min.", "r²SCAN single point, 11 runs (spin-polarised): from 10 s (16 atoms, 288 k-points, light settings) to 40 s (32 atoms, 144 k-points, light settings) on 16 vCPUs (AMD EPYC), summing to 3.4 min.", "r²SCAN relaxation, 2 runs (8 atoms, spin-polarised, 6 steps): 11 s (432 k-points) and 16 s (576 k-points) on 16 vCPUs (AMD EPYC).", "r²SCAN single point with band energies (8 atoms, 900 k-points, bands at 252 k-points, spin-polarised): 21 s on 16 vCPUs (AMD EPYC).", "r²SCAN single point with density of states (8 atoms, 243 k-points, 1,944-point k-mesh for the density of states, spin-polarised): 12 s on 16 vCPUs (AMD EPYC).", "r²SCAN+SOC single point with density of states (8 atoms, 243 k-points, 1,944-point k-mesh for the density of states): 33 s on 16 vCPUs (AMD EPYC).", "Together these used 87 vCPU-minutes."]}}